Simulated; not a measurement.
{"formula": "Sr2Pt4Ga3Sn", "space_group": "P-4m2", "property": "electric field gradients and quadrupole couplings", "method": {"name": "r²SCAN", "program": "dft", "known_error": "These runs use's own PAW data, which differ from the ground state's."}, "notes": ["The gradients are for atoms at rest. Vzz is the tensor's principal value of largest size. A coupling is the size of eQVzz/h, for the isotope's tabulated quadrupole moment Q (Stone, IAEA, INDC(NDS)-0833, 2021). A site's number counts its element's sites in the structure's order.", "Spin–orbit coupling is left out, which can move the gradients at and beside Pt and Sn. In our tests it moved some heavy elements' by next to nothing, and Bi's in Bi₂Se₃ by over half."], "caution": "Some of these results are doubtful; see the notes after them.", "structure": {"cell": {"a": 4.48, "c": 10.264}, "sites": [["Sr", "2g", 0, 0.5, 0.2389], ["Pt", "1a", 0, 0, 0], ["Pt", "1b", 0.5, 0.5, 0], ["Pt", "2g", 0, 0.5, 0.6376], ["Ga", "1c", 0.5, 0.5, 0.5], ["Ga", "2g", 0, 0.5, 0.882], ["Sn", "1d", 0, 0, 0.5]], "relaxed_in": "r²SCAN", "starting_structure": "a calculated one from the Alexandria database"}, "values": {"sites": {"Sr": {"Vzz_1e21_V_per_m2": 1.83, "asymmetry": 0.13, "isotope": "87Sr", "quadrupole_coupling_size_MHz": 13.5, "highest_NQR_line_MHz": 2.24}, "Pt1": {"Vzz_1e21_V_per_m2": 22.1, "asymmetry": 0.0, "Vzz_axis": "along c"}, "Pt2": {"Vzz_1e21_V_per_m2": 21.5, "asymmetry": 0.0, "Vzz_axis": "along c"}, "Pt3": {"Vzz_1e21_V_per_m2": 10.1, "asymmetry": 0.63, "Vzz_axis": "at right angles to c"}, "Ga1": {"Vzz_1e21_V_per_m2": -1.49, "asymmetry": 0.0, "isotope": "69Ga", "quadrupole_coupling_size_MHz": 6.17, "highest_NQR_line_MHz": 3.09}, "Ga2": {"Vzz_1e21_V_per_m2": -4.12, "asymmetry": 0.01, "isotope": "69Ga", "quadrupole_coupling_size_MHz": 17.0, "highest_NQR_line_MHz": 8.51}, "Sn": {"Vzz_1e21_V_per_m2": -8.14, "asymmetry": 0.0}}}, "ground_state": {"method": "r²SCAN", "program": "dft", "energy_above_hull_meV_per_atom": 11, "magnetic_order": "none"}, "notes_on_the_results": {"notes": ["By Löwdin's projections in the DFT code, Pt1's d orbitals hold 9.07 electrons, and dxy + dx²−y² − (dxz + dyz)/2 − dz² is −0.10, with z along the axis of Vzz; Pt2's d orbitals hold 9.08 electrons, and dxy + dx²−y² − (dxz + dyz)/2 − dz² is −0.10, with z along the axis of Vzz; Pt3's d orbitals hold 9.06 electrons, and dxy + dx²−y² − (dxz + dyz)/2 − dz² is 0.00, with z along the axis of Vzz. These counts move charge from anions to cations, so they compare only between sites with like neighbours, and to about 0.03 electron. A positive imbalance makes Vzz more positive, but uneven p orbitals, which aren't counted, often outweigh it.", "The gradient at Pt1, Pt2 and Pt3 is what is left of large parts that cancel.", "At Sr, Ga1, Ga2 and Sn, a coarser mesh of k-points may change the gradient by up to a quarter, or by 0.04 × 10²¹ V/m² where it is small.", "We haven't compared a gradient at Pt1, Pt2 and Pt3 with measurement, so the known error doesn't cover it."]}, "run_times": {"this_property": ["r²SCAN single point with electric field gradients (10 atoms, 1,960 k-points): 88 s on 4 vCPUs (Intel Xeon).", "r²SCAN single point with electric field gradients on a coarser k-mesh as a check (10 atoms, 968 k-points): 42 s on 4 vCPUs (Intel Xeon).", "r²SCAN single point (10 atoms, 432 k-points): 47 s on 4 vCPUs (AMD EPYC).", "Together these used 12 vCPU-minutes."]}}